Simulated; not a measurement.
{"formula": "CuInO2", "space_group": "P6_3/mmc", "property": "refractive index and optical absorption", "method": {"name": "r²SCAN by independent particles, moved to HSE06's gap, without excitons, local fields, phonons or spin–orbit coupling", "program": "dft", "known_error": "In our tests on 54 crystals with direct gaps over 1.2 eV, it missed the refractive index measured below the gap by 3% on average, while Abbe numbers were about a quarter too high, and absorption near the edge was often only half the measured."}, "notes": ["The onsets share the error of HSE06's gap. In our tests on 80 compounds of Cu or Ag, HSE06 missed the measured gap by 0.35 eV on average, and was usually too narrow.", "The remaining notes are on the crystal's structure and ground state.", "r²SCAN binds monovalent Cu in oxides too weakly against divalent Cu and the metal, by about 0.1 eV for each Cu atom in our test against measurement. So it makes Cu₂O unstable against CuO and Cu, though the real one is stable.", "r²SCAN puts Cu's and Ag's filled d levels too high, so such a compound's gap is typically 0.8 to 1.5 eV too narrow, and can close."], "caution": "Some of these results are doubtful; see the notes after them.", "structure": {"cell": {"a": 3.307, "c": 11.545}, "sites": [["Cu", "2c", "1/3", "2/3", 0.25], ["In", "2a", 0, 0, 0], ["O", "4f", "1/3", "2/3", 0.0916]], "relaxed_in": "r²SCAN", "starting_structure": "a calculated one from the Open Quantum Materials Database"}, "values": {"refractive_index_at_long_wavelengths": 2.07, "electronic_permittivity": 4.29, "refractive_index_at_589_nm": 2.15, "refractive_index_at_589_nm_by_polarisation": {"across c": 2.21, "along c": 2.01}, "birefringence_at_long_wavelengths": 0.157, "birefringence_at_589_nm": 0.195, "abbe_number": null, "onset_of_direct_absorption_at_1_per_μm_eV": 3.14, "onset_above_band_gap_eV": 1.46, "onset_of_direct_absorption_at_10_per_μm_eV": 4.79, "direct_absorption_at_589_nm_per_μm": 0, "efficiency_of_an_ideal_solar_cell_0.5_μm_thick_by_direct_absorption_percent": 2.5}, "ground_state": {"method": "r²SCAN", "program": "dft", "energy_above_hull_meV_per_atom": 21, "magnetic_order": "none"}, "notes_on_the_results": {"notes": ["Every transition is moved up by 1.45 eV, which makes the least direct gap 2.63 eV, as in HSE06. The band gap in HSE06 is 1.68 eV, and without phonons nothing is absorbed between the two.", "The transition across r²SCAN's least direct gap, at Γ, is forbidden or nearly so: its Kane energy 2|p|²/m is under 0.01 eV. The first transition at that point whose mean Kane energy is 1 eV or more lies 2.78 eV higher.", "Direct absorption that is under 1 per μm, but can still matter in a thick piece, begins at the least direct gap of 2.63 eV.", "Some polarisation reaches 1 per μm at 3.10 eV, and at 3.40 eV all of them do, a spread of 0.30 eV. By axis, it is first reached at 3.10 eV across c and 3.40 eV along c.", "Up to 10 eV, the mean ε₂, smoothed, has peaks of 8.9 at 5.6 eV and 3.6 at 7.0 eV.", "The mean index rises by 0.0631 from 656 to 486 nm, for an Abbe number of 18.2, which doesn't count, since the crystal absorbs at or near those wavelengths.", "Sunlight (AM1.5G) offers 23.0 mA/cm² above the band gap of 1.68 eV, of which a film 500 nm thick on a mirror, with no reflection at its front, absorbs 2.0 by direct transitions. With only the radiative loss of a perfect absorber with that gap, a film's efficiency would be 2.5%. With so indirect a gap a real film also absorbs with a phonon's help, as silicon does, and could be far more efficient. That is as uncertain as the absorption near the edge.", "The shift exceeds the gap that it corrects, so the strength of the absorption near the edge is uncertain."]}, "run_times": {"this_property": ["HSE06 single point with band energies (8 atoms, 192 k-points, bands at 2 k-points): 13 s on 16 vCPUs (AMD EPYC).", "r²SCAN single point with independent-particle optics, 2 runs (8 atoms, 363 k-points): 8 s (1 k-point for the optics, 11 empty bands) and 80 s (25 empty bands) on 4 vCPUs (AMD EPYC).", "Together these used 9.3 vCPU-minutes."]}}